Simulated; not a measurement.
{"formula": "CuZnPdF6", "space_group": "C2/c", "property": "relaxed structure and formation energy", "method": {"name": "r²SCAN+U (U = 3 eV on Cu)", "program": "dft", "known_error": "On oxides, oxysalts and halides of mono- and divalent Cu in our tests, each left out of the fit of its elements' energies, it missed measured formation enthalpies by 0.02 eV per atom on average. Its competing phases and elements may have used one too. Put on one zero, their energies agreed within 0.13 meV per atom in nine of ten, but about one magnetic run in fifty ended in another state."}, "notes": ["A learned potential took the relaxation's first steps, and DFT finished it. No distortion of lower symmetry was looked for, except any that an order of spins or orbitals brings, so the crystal may be unstable against one.", "The hull is built from a list of measured and predicted phases of these elements, in the same method. Most of those were relaxed by a learned potential and then loosely by DFT, which in a few left the potential's cell as it was.", "The energies of the metals with a U, and of O₂, F₂ and Cl₂, each have a shift that is fitted to measured formation enthalpies.", "A label such as F1 counts that element's sites, in the structure's order.", "Our list of phases has no other structure of this formula, so none was compared.", "r²SCAN+U can choose the wrong magnetic order, or give one to a crystal that really has none.", "Where Cu is beyond divalent, the gap and the moments can be false: r²SCAN with a U gave both to LaCuO₃, whose films are paramagnetic metals (Wang et al., arXiv:2504.07369, 2025).", "With a U, an order of the d orbitals can distort a crystal far more than it really does."], "caution": "Some of these results are doubtful; see the notes after them.", "values": {"formation_energy_eV_per_atom": -1.94, "energy_above_hull_meV_per_atom": 30, "band_gap_eV": 1.58, "gap_is_direct": false, "least_direct_gap_eV": 1.86, "density_g_per_cm3": 5.29, "volume_Å3_per_atom": 12.19, "magnetic_order": "ferrimagnetic", "kind_of_order_is_decided_in_this_method": true, "net_moment_μB_per_formula_unit": 1.0, "dimensions_of_bonding": 3, "is_polar": false, "nearest_neighbours_Å": {"Cu–F": 1.94, "Zn–F": 1.97, "Pd–F": 2.15}, "neighbours": {"Cu": "6 F (4 at 1.94 and 2 at 2.19 Å) [CuF₆ octahedron, uneven bonds, angles 83 to 96°]", "Zn": "6 F (2 at 1.97, 2 at 2.04 and 2 at 2.07 Å) [ZnF₆ octahedron, angles 80 to 95°]", "Pd": "6 F (2 at 2.15, 2 at 2.21 and 2 at 2.22 Å) [PdF₆ octahedron, angles 86 to 94°]", "F1": "1 Cu at 1.94 Å, 1 Zn at 2.04 Å and 1 Pd at 2.22 Å", "F2": "1 Zn at 1.97 Å, 1 Pd at 2.15 Å and 1 Cu at 2.19 Å", "F3": "1 Cu at 1.94 Å, 1 Zn at 2.07 Å and 1 Pd at 2.21 Å"}, "shortest_distances_of_other_pairs_Å": {"Cu–Zn": 3.0, "Cu–Pd": 3.71, "Zn–Pd": 3.74}, "lowest_mixture_of_other_formulas": [{"formula": "CuF2", "space_group": "P2_1/c", "share_of_atoms": 0.333, "formation_energy_eV_per_atom": -1.878, "structure_is_from": "the Materials Project"}, {"formula": "PdF2", "space_group": "Pa-3", "share_of_atoms": 0.333, "formation_energy_eV_per_atom": -1.426, "structure_is_from": "the Materials Project"}, {"formula": "ZnF2", "space_group": "P4_2/mnm", "share_of_atoms": 0.333, "formation_energy_eV_per_atom": -2.605, "structure_is_from": "the Materials Project"}], "energy_above_that_mixture_meV_per_atom": 30}, "structure": {"cell": {"a": 5.38, "b": 8.85, "c": 9.219, "beta": 92.05}, "sites": [["Cu", "4e", 0, 0.3285, 0.25], ["Zn", "4e", 0, 0.6675, 0.25], ["Pd", "4a", 0, 0, 0], ["F", "8f", 0.1513, 0.4906, 0.3646], ["F", "8f", 0.1602, 0.1767, 0.8741], ["F", "8f", 0.1717, 0.1721, 0.3613]], "relaxed_in": "r²SCAN+U (U = 3 eV on Cu)", "before_relaxation": {"source": "a calculated one from the Alexandria database", "space_group": "P-31c", "cell": {"a": 5.292, "c": 9.355}, "sites": [["Cu", "2c", "1/3", "2/3", 0.25], ["Zn", "2d", "2/3", "1/3", 0.25], ["Pd", "2b", 0, 0, 0], ["F", "12i", 0.0028, 0.3422, 0.1328]]}}, "notes_on_the_results": {"notes": ["The crystal's relaxation began in space group P-31c with 18 atoms in the primitive cell, and didn't keep that symmetry.", "The formation energy is relative to Cu's fitted energy, hcp Zn, fcc Pd (ferromagnetic in r²SCAN, unlike the real metal; the moments lower it by about 10 meV per atom) and F₂'s fitted energy.", "The PdF₂ in the mixture lies 2 meV per atom below its usual form, which is in space group P4_2/mnm (COD 2310524).", "Occupations of the d shells' natural orbitals, out of 1 for each spin, with U = 3 eV on Cu: Cu, majority 1.00 × 2, 0.99 × 3 and minority 1.00 × 3, 0.99, 0.21.", "The electrons with a U may settle in several states, and this is the lowest that a search found in this cell. The orbitals with a U have less symmetry than the starting structure, and the atoms were free to follow.", "The band gap runs from the top of the valence bands at Γ in the majority spin to the bottom of the conduction bands at the zone-boundary point k = (0.5, 0.5, 0) in the other. The least direct gap within one spin lies at Γ. Here k is in the reciprocal axes of the conventional cell.", "The crystal has moments on Pd, which has no U, and in our tests on such compounds the gap in r²SCAN+U was typically a third of HSE06's."]}, "run_times": {"relaxation_and_ground_state": ["The learned potential PET-MAD, first guess at the structure, which DFT may not use (18 atoms): 13 s on 4 vCPUs (AMD EPYC).", "r²SCAN+U single point (18 atoms, 48 k-points, spin-polarised): 32 s on 4 vCPUs (AMD EPYC).", "r²SCAN+U search for the lowest filling of the orbitals, 3 runs (18 atoms, spin-polarised, light settings): from 18 s (12 k-points) to 1.8 min (18 k-points) on 4 vCPUs (AMD EPYC), summing to 2.5 min.", "r²SCAN+U single point, 12 runs (18 atoms): from 15 s (24 k-points, spin-polarised, light settings) to 36 s (48 k-points, spin-polarised) on 4 vCPUs (AMD EPYC), summing to 5.2 min.", "r²SCAN+U single point, 9 runs (spin-polarised, light settings): from 17 s (18 atoms, 48 k-points) to 31 s (36 atoms, 24 k-points) on 16 vCPUs (AMD EPYC), summing to 3.5 min.", "r²SCAN+U relaxation, 6 runs (spin-polarised): from 34 s (18 atoms, 48 k-points, 9 steps) to 3.1 min (36 atoms, 96 k-points, 7 steps) on 16 vCPUs (AMD EPYC), summing to 6.2 min.", "r²SCAN+U single point with band energies, 2 runs (18 atoms, 192 k-points, spin-polarised): 36 s (bands at 13 k-points) and 41 s (bands at 78 k-points) on 16 vCPUs (AMD EPYC).", "Together these used 3.5 vCPU-hours."]}}